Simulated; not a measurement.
{"formula": "Cs3SnTe3", "space_group": "C2/c", "property": "electric field gradients and quadrupole couplings", "method": {"name": "r²SCAN+rVV10", "program": "dft", "known_error": "In our tests on 74 crystals, 83 quadrupole couplings of various elements lay typically 10% from the measured ones, and within 25% four times in five, though small ones can be far off."}, "notes": ["The gradients are for atoms at rest. Vzz is the tensor's principal value of largest size. A coupling is the size of eQVzz/h, for the isotope's tabulated quadrupole moment Q (Stone, IAEA, INDC(NDS)-0833, 2021). A site's number counts its element's sites in the structure's order.", "Spin–orbit coupling is left out, which can move the gradients at and beside Sn and Te. In our tests it moved some heavy elements' by next to nothing, and Bi's in Bi₂Se₃ by over half.", "The remaining notes are on the crystal's structure and ground state.", "The gap in r²SCAN+rVV10 is typically 20 to 30% too narrow, by our tests."], "structure": {"cell": {"a": 17.505, "b": 14.357, "c": 10.26, "beta": 97.15}, "sites": [["Cs", "4e", 0, 0.0874, 0.25], ["Cs", "4e", 0, 0.3906, 0.25], ["Cs", "8f", 0.092, 0.3122, 0.6342], ["Cs", "8f", 0.2133, 0.0282, 0.6825], ["Sn", "8f", 0.1762, 0.259, 0.0474], ["Te", "8f", 0.0769, 0.1303, 0.9223], ["Te", "8f", 0.1201, 0.4354, 0.9801], ["Te", "8f", 0.1882, 0.232, 0.3168]], "relaxed_in": "r²SCAN+rVV10", "starting_structure": "a measured one from the Crystallography Open Database"}, "values": {"sites": {"Cs1": {"Vzz_1e21_V_per_m2": -5.05, "asymmetry": 0.73, "Vzz_axis": "at 68° to its shortest bond (to Te)", "isotope": "133Cs", "quadrupole_coupling_size_MHz": 0.418, "highest_NQR_line_MHz": 0.085}, "Cs2": {"Vzz_1e21_V_per_m2": -10.1, "asymmetry": 0.05, "Vzz_axis": "at 22° to its shortest bond (to Te)", "isotope": "133Cs", "quadrupole_coupling_size_MHz": 0.84, "highest_NQR_line_MHz": 0.18}, "Cs3": {"Vzz_1e21_V_per_m2": -3.78, "asymmetry": 0.39, "Vzz_axis": "at 39° to its shortest bond (to Te)", "isotope": "133Cs", "quadrupole_coupling_size_MHz": 0.313, "highest_NQR_line_MHz": 0.066}, "Cs4": {"Vzz_1e21_V_per_m2": 5.53, "asymmetry": 0.6, "Vzz_axis": "at 72° to its shortest bond (to Te)", "isotope": "133Cs", "quadrupole_coupling_size_MHz": 0.458, "highest_NQR_line_MHz": 0.095}, "Sn": {"Vzz_1e21_V_per_m2": -4.14, "asymmetry": 0.55}, "Te1": {"Vzz_1e21_V_per_m2": 50.0, "asymmetry": 0.09}, "Te2": {"Vzz_1e21_V_per_m2": 49.9, "asymmetry": 0.1}, "Te3": {"Vzz_1e21_V_per_m2": 53.5, "asymmetry": 0.08}}}, "ground_state": {"method": "r²SCAN+rVV10", "program": "dft", "energy_above_hull_meV_per_atom": 0, "magnetic_order": "none"}, "run_times": {"this_property": ["r²SCAN+rVV10 single point with electric field gradients (28 atoms, 30 k-points): 35 s on 16 vCPUs (AMD EPYC)."]}}